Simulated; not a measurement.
{"formula": "RbNaS", "space_group": "P4/nmm", "property": "phonon spectrum", "method": {"name": "harmonic phonons by finite displacements in r²SCAN+rVV10", "program": "The DFT code for the forces and phonopy 4.13 for the interpolation, with our own scripts for the force constants and sums", "known_error": "In our tests of r²SCAN on insulators without moments, the highest optical frequency at Γ, without any longitudinal shift, was typically 1.3% from the measured one (91 crystals) and the entropy at 298 K 1.2% (62), with nine in ten within about 6 and 4%, but one soft polar mode was 30% too low."}, "notes": ["The force constants are from frozen waves at 10 distinct wavevectors, on a superlattice that is at least 18 Å across.", "The LO–TO splitting is from Born charges and ε∞ found by perturbation theory with r²SCAN.", "The optical frequencies at Γ are without the shift of the longitudinal modes.", "The sums over the modes are given whether or not the crystal survives to each temperature, and leave out anharmonicity and thermal expansion.", "An instability between the calculated wavevectors could be missed, as could a weak one to a uniform strain.", "The Debye temperature is that of a Debye spectrum with the same mean frequency, and can lie far from the usual one, which rests on the sound waves.", "The dispersion's lines are in the reciprocal axes of the conventional cell, and run from Γ up to the wave that doubles the primitive cell. A point with * is interpolated, which is least sure for the lowest branches, and can make a real mode imaginary. At ζ = 0 the longitudinal modes have their shift for that direction.", "The remaining notes are on the crystal's structure and ground state.", "The gap in r²SCAN+rVV10 is typically 20 to 30% too narrow, by our tests."], "caution": "The crystal's structure or ground state is in some doubt; see the notes after the results.", "structure": {"origin_choice": 2, "cell": {"a": 4.664, "c": 7.508}, "sites": [["Rb", "2c", 0.25, 0.25, 0.3509], ["Na", "2a", 0.75, 0.25, 0], ["S", "2c", 0.25, 0.25, 0.7943]], "relaxed_in": "r²SCAN+rVV10", "starting_structure": "a measured one from the Crystallography Open Database"}, "values": {"has_imaginary_modes": false, "highest_frequency_cm-1": 279, "optical_frequencies_at_gamma_cm-1": [67, 67, 89, 89, 89, 126, 147, 147, 162, 200, 204, 204, 225, 225, 234], "highest_longitudinal_frequency_at_gamma_cm-1": 279, "frequencies_at_zone_boundary_cm-1": {"Z": [34, 34, 51, 51, 69, 83, 93, 93, 116, 147, 147, 162, 204, 204, 217, 225, 225, 277], "M": [55, 55, 77, 77, 86, 86, 133, 133, 149, 149, 154, 154, 197, 197, 203, 203, 244, 244], "R": [60, 60, 61, 61, 72, 72, 118, 118, 131, 131, 188, 188, 208, 208, 214, 214, 221, 221], "X": [61, 61, 68, 68, 81, 81, 118, 118, 131, 131, 184, 184, 197, 197, 214, 214, 231, 231], "A": [62, 62, 64, 64, 79, 79, 136, 136, 149, 149, 170, 170, 196, 196, 204, 204, 238, 238]}, "dispersion_cm-1": {"(ζ, 0, 0)": {"ζ = 0": [0, 0, 0, 67, 67, 89, 89, 101, 126, 147, 147, 162, 200, 204, 225, 225, 234, 270], "ζ = 1/8*": [19, 21, 36, 67, 68, 85, 90, 108, 127, 145, 156, 163, 198, 205, 221, 224, 233, 267], "ζ = 1/4*": [40, 41, 62, 66, 70, 82, 95, 118, 128, 138, 167, 176, 194, 207, 212, 222, 227, 258], "ζ = 3/8*": [53, 62, 65, 69, 71, 85, 106, 128, 130, 130, 176, 188, 190, 207, 210, 218, 220, 246], "ζ = 1/2": [61, 61, 68, 68, 81, 81, 118, 118, 131, 131, 184, 184, 197, 197, 214, 214, 231, 231]}, "(ζ, ζ, 0)": {"ζ = 0": [0, 0, 0, 67, 67, 89, 89, 101, 126, 147, 147, 162, 200, 204, 225, 225, 234, 270], "ζ = 1/8*": [27, 32, 47, 65, 71, 83, 90, 115, 127, 152, 155, 163, 196, 203, 219, 220, 234, 266], "ζ = 1/4": [50, 53, 62, 72, 78, 83, 100, 129, 137, 160, 164, 167, 190, 202, 204, 208, 235, 257], "ζ = 3/8*": [55, 56, 72, 75, 84, 87, 119, 132, 151, 155, 159, 160, 193, 197, 202, 204, 240, 248], "ζ = 1/2": [55, 55, 77, 77, 86, 86, 133, 133, 149, 149, 154, 154, 197, 197, 203, 203, 244, 244]}, "(0, 0, ζ)": {"ζ = 0": [0, 0, 0, 67, 67, 89, 89, 89, 147, 147, 152, 162, 200, 204, 204, 225, 225, 279], "ζ = 1/8*": [10, 10, 20, 65, 65, 89, 90, 90, 147, 147, 147, 162, 203, 204, 204, 225, 225, 279], "ζ = 1/4*": [20, 20, 40, 60, 60, 88, 91, 91, 135, 147, 147, 162, 204, 204, 210, 225, 225, 278], "ζ = 3/8*": [29, 29, 55, 55, 59, 86, 93, 93, 122, 147, 147, 162, 204, 204, 215, 225, 225, 278], "ζ = 1/2": [34, 34, 51, 51, 69, 83, 93, 93, 116, 147, 147, 162, 204, 204, 217, 225, 225, 277]}}, "density_of_states": {"bin_width_cm-1": 20, "percent_of_modes": [0, 1, 11, 16, 7, 5, 9, 7, 8, 9, 14, 8, 4, 1]}, "mean_frequency_cm-1": 141, "mean_frequency_by_element_cm-1": {"Rb": 72, "Na": 180, "S": 171}, "debye_temperature_of_the_mean_frequency_K": 271, "widest_gap_cm-1": 0, "zero_point_energy_meV_per_atom": 26.2, "vibrational_free_energy_meV_per_atom": {"50 K": 25, "100 K": 20, "200 K": -3, "298 K": -38, "600 K": -187, "1000 K": -445}, "vibrational_entropy_J_per_K_mol_atoms": {"50 K": 5.5, "100 K": 14.9, "200 K": 29.1, "298 K": 38.4, "600 K": 55.4, "1000 K": 68.0}, "isochoric_heat_capacity_J_per_K_mol_atoms": {"50 K": 9.5, "100 K": 17.6, "200 K": 22.6, "298 K": 23.8, "600 K": 24.7, "1000 K": 24.8}, "isochoric_specific_heat_at_298_K_J_per_g_K": 0.509, "mean_on_site_force_constant_N_per_m": {"Rb": 30, "Na": 47, "S": 60}, "rms_displacement_along_one_axis_at_298_K_Å": {"Rb": 0.149, "Na": 0.132, "S": 0.121}, "rms_displacement_along_one_axis_at_0_K_Å": {"Rb": 0.055, "Na": 0.068, "S": 0.06}, "rms_displacement_by_axis_at_298_K_Å": {"Rb": {"c": 0.144, "perpendicular to c": 0.152}, "Na": {"c": 0.14, "perpendicular to c": 0.128}, "S": {"c": 0.126, "perpendicular to c": 0.118}}}, "ground_state": {"method": "r²SCAN+rVV10", "program": "dft", "energy_above_hull_meV_per_atom": 0, "magnetic_order": "none"}, "notes_on_the_results": {"notes": ["The zone's boundary is listed only where a wave doubles the cell. The softest mode there has 49% of its kinetic energy on Rb, 29% on S and 22% on Na, and moves the atoms mostly perpendicular to c.", "The spectrum has no gap wider than 6 cm⁻¹.", "The remaining notes are on the crystal's structure and ground state.", "Learned potentials relaxed some other structures of this formula and put them higher, and DFT didn't calculate them, so one may still be lower."]}, "run_times": {"this_property": ["r²SCAN+rVV10 single point, 7 runs (6 atoms, 128 k-points): 10 to 18 s each on 4 vCPUs (AMD EPYC), summing to 99 s.", "r²SCAN+rVV10 single point, 30 runs: from 7 s (12 atoms, 64 k-points) to 19 s (24 atoms, 32 k-points) on 16 vCPUs (AMD EPYC), summing to 6.2 min.", "r²SCAN DFPT permittivity and Born charges with their ground state (6 atoms, 75 k-points, further k-points of its own for the field's response): 13 s on 4 vCPUs (AMD EPYC).", "phonopy, phonon spectrum and thermal properties from given force constants (6 atoms): 2 s on 4 vCPUs (Intel Xeon).", "phonopy, phonon density of states from given force constants (6 atoms): 2 s on 4 vCPUs (Intel Xeon).", "phonopy, phonon dispersion from given force constants (6 atoms): 2 s on 4 vCPUs (Intel Xeon).", "Together these used 1.8 vCPU-hours."]}}